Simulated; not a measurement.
{"formula": "Sc3RhO", "space_group": "I4/mcm", "property": "electric field gradients and quadrupole couplings", "method": {"name": "r²SCAN", "program": "dft", "known_error": "In our tests on 74 crystals, none a known magnet or with a U, 83 quadrupole couplings lay typically 10% from the measured ones, but small ones can be far off, and in four salts with nearly degenerate d orbitals Fe's Mössbauer splittings were mostly 1.6 to 3 times too large."}, "notes": ["The gradients are for atoms at rest. Vzz is the tensor's principal value of largest size. A coupling is the size of eQVzz/h, for the isotope's tabulated quadrupole moment Q (Stone, IAEA, INDC(NDS)-0833, 2021). A site's number counts its element's sites in the structure's order.", "The gradients are those of the magnetic state, whose order, uneven filling of the orbitals or slight distortion can give a site a gradient or an asymmetry that the structure's symmetry forbids. Where it makes a site's atoms differ, the largest is given. An NQR line leaves out the hyperfine field of that order, which would split it."], "caution": "Some of these results are doubtful; see the notes after them.", "values": {"sites": {"Sc1": {"Vzz_1e21_V_per_m2": -1.33, "asymmetry": 0.0, "Vzz_axis": "along c (towards a neighbouring O)", "isotope": "45Sc", "quadrupole_coupling_size_MHz": 7.06, "highest_NQR_line_MHz": 1.51}, "Sc2": {"Vzz_1e21_V_per_m2": -0.54, "asymmetry": 0.53, "Vzz_axis": "at right angles to c", "isotope": "45Sc", "quadrupole_coupling_size_MHz": 2.88, "highest_NQR_line_MHz": 0.598}, "Rh": {"Vzz_1e21_V_per_m2": 4.3, "asymmetry": 0.0}, "O": {"Vzz_1e21_V_per_m2": -0.22, "asymmetry": 0.0, "isotope": "17O", "quadrupole_coupling_size_MHz": 0.139, "highest_NQR_line_MHz": 0.042}}}, "structure": {"cell": {"a": 6.074, "c": 8.723}, "sites": [["Sc", "4a", 0, 0, 0.25], ["Sc", "8h", 0.1887, 0.6887, 0], ["Rh", "4b", 0, 0.5, 0.25], ["O", "4c", 0, 0, 0]], "relaxed_in": "r²SCAN", "starting_structure": "a guess, made by putting other elements into another crystal's structure, and relaxing or resizing it with learned potentials"}, "ground_state": {"method": "r²SCAN", "program": "dft", "energy_above_hull_meV_per_atom": 26, "magnetic_order": "ferromagnetic"}, "notes_on_the_results": {"notes": ["At Rh and O, a coarser mesh of k-points may change the gradient by up to a quarter, or by 0.04 × 10²¹ V/m² where it is small.", "The remaining notes are on the crystal's structure and ground state.", "DFT often gives a metal weak moments that the real one lacks, so this one's may not be real."]}, "run_times": {"this_property": ["r²SCAN single point with electric field gradients, 2 runs (10 atoms, spin-polarised): 31 s (1,152 k-points) and 35 s (2,400 k-points) on 16 vCPUs (AMD EPYC)."]}}